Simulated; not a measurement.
{"step": "COH* → CO* + H*", "face": "RhAl(110)", "about": "Part of a network of reactions for the thermal atomic layer deposition of RhAl on itself. The slab was cut from the crystal at rev-vdW-DF2's lattice (a = 2.990 Å), and is 6.4 Å thick, with its lowest 50% of atoms held and Al and Rh outermost. In rev-vdW-DF2 it had the lowest surface energy of 8 endings of 5 low-index faces that aren't polar, each in its smallest cell, at chemical potentials midway between those of the film's equilibria with its two neighbouring solids. In rev-vdW-DF2's tests of this slab with Cl, CO and an adatom, a finer k-mesh than the energies' moved an energy of adsorption by up to 0.04 eV (2.3%), a wider cell (where the site was the same) by 0.009 eV (0.5%), and more held layers by 0.06 eV (3.7%), where the percentages are of those energies' mean size.", "method": "Plane-wave PAW DFT in our DFT code. rev-vdW-DF2 made the structures and vibrations, from starts that learned potentials proposed, and r²SCAN+rVV10, optB88-vdW and RPBE are single points on those structures. optB88-vdW is close kin to rev-vdW-DF2, so their agreement shows little, and RPBE has no dispersion, so it binds large fragments too weakly. A star marks what is adsorbed. Each fragment is alone in its cell on a clean face, where a film that grows is crowded and rough. Energies are electronic, with no zero-point energy unless they say so. The slab is Al32Rh32, with its lowest 32 atoms held, in a cell of 1.01 nm² by 22.5 Å, with a dipole correction. Its k-mesh is 2×2 shifted for structures and 3×3 for energies, which are extrapolated from a Gaussian smearing of 0.2 eV. Each energy had a search for lower electronic states. rev-vdW-DF2's also tested for a magnet, and the other methods have spin only where it found one. Wavenumbers are with the slab held still, so by the reduced mass the stretch of a bond to one of its atoms is too low, by up to about half where that atom is much the lighter. Reactants and products are each at their lowest found, and apart, from runs that aren't among those timed here. Atoms count as bonded within 1.22 times the sum of their covalent radii plus 0.1 Å, and hollows of different stacking aren't told apart.", "search": "The learned potential PET-MAD began 18 scans and 40 guesses with the bonds half made, and refined the lowest, which it also tried at 24 other places. Another learned potential climbed from 32 copies of the lowest tops. DFT tried 3 of the lowest paths, and a lower one may exist. Moves between sites and conformers are taken to be faster than the step. One calculator jumped between all these structures, which is the likely cause of any warning on its trajectory's energy.", "known_errors": ["Against 15 barriers of small molecules on Ru, Rh, Ir and NiAl, derived from measurements (three are those of functionals that match molecular beams, one of them RPBE), the mean absolute error was 0.41 eV (46% of the mean size) in rev-vdW-DF2, 0.50 (55%) in r²SCAN+rVV10, 0.35 (39%) in optB88-vdW and 0.16 (18%) in RPBE. On average rev-vdW-DF2 put the 7 from the gas 0.56 eV (77%) too low, the 5 splittings on the surface 0.29 eV (31%) too low and the 3 recombinations 0.28 eV (22%) too high. In rev-vdW-DF2, 29 differences between them of over 0.2 eV (0.87 on average) were 58% off, and 86% had the right sign. So rev-vdW-DF2 missed our pass mark (0.2 eV and 25%, with differences under 50% off and 85% right in sign). RPBE met it. Trends between faces are barely tested. No measured case had a halogen, a precursor or a large ligand, or was on Mo or a silicide.", "A random 162 steps were searched again on PET-MAD alone, about three times as hard and from another seed. In rev-vdW-DF2 its top was over 0.1 eV lower (about 14% of a typical barrier) in 24, and that much higher in 11. Only 10 of the lower ones were converged saddles that lead to the products, and those were at most 0.5 eV lower.", "As a test of the program alone, VASP made r²SCAN+rVV10 single points on the same structures for 1099 steps of smaller fragments without spin. Its barriers differed from our DFT code's by a mean 0.004 eV (0.6% of their mean size), and by at most 0.03."], "outcome": "The top is a saddle that was converged on DFT's forces, with a negative curvature along its mode. DFT relaxations from its two sides gave the structures before and after it. Those could stop at 0.05 eV/Å, so either may be a shelf and no true minimum.", "top_above_the_reactants_eV": {"rev-vdW-DF2": 0.82, "r²SCAN+rVV10": 0.9, "optB88-vdW": 0.85, "RPBE": 0.88, "range": "0.08 eV, 9% of their mean size (0.08 eV without RPBE)"}, "reaction_energy_eV": {"rev-vdW-DF2": -1.5, "r²SCAN+rVV10": -1.62, "optB88-vdW": -1.55, "RPBE": -1.59, "range": "0.12 eV, 8% of their mean size (0.12 eV without RPBE)", "signs": "agree"}, "rates": {"about": "By transition-state theory, at kT/h over the highest in free energy of the top and the two sides, with no tunnelling, diffusion or count of equivalent paths. Where two fragments meet, a constant is per site, and is to be multiplied by both coverages. The adsorbate's atoms vibrate harmonically on a rigid slab, with imaginary modes and those under 50 cm⁻¹ raised to that, which understates the entropy of what is loosely bound.", "°C": [200, 300, 400], "forward": {"rev-vdW-DF2_zero_point_change_to_the_top_eV": -0.19, "rev-vdW-DF2_prefactor_over_the_top_at_300_°C_per_s": "9.9e+12", "log10_rate_constant_per_s": {"rev-vdW-DF2": [6.2, 7.4, 8.3], "r²SCAN+rVV10": [5.4, 6.8, 7.8], "optB88-vdW": [5.8, 7.2, 8.1], "RPBE": [5.6, 6.9, 7.9], "range": [0.8, 0.6, 0.5], "range_without_RPBE": [0.8, 0.6, 0.5]}}, "backward": {"rev-vdW-DF2_zero_point_change_to_the_top_eV": -0.06, "rev-vdW-DF2_prefactor_over_the_top_at_300_°C_per_s": "3.1e+12", "log10_rate_constant_per_s": {"rev-vdW-DF2": [-11.7, -7.4, -4.4], "r²SCAN+rVV10": [-13.7, -9.1, -5.8], "optB88-vdW": [-12.5, -8.1, -5.0], "RPBE": [-13.2, -8.7, -5.5], "range": [2.0, 1.7, 1.4], "range_without_RPBE": [2.0, 1.7, 1.4]}}}, "in_rev-vdW-DF2": {"apart": {"COH*": "C to 2 Rh", "CO*": "C to 1 Rh", "H*": "H to 1 Al and 2 Rh"}, "along_the_path": {"before": {"eV_against_the_top_on_the_structures_mesh": -0.85, "parting_O2–H3_Å": 0.98, "bonded": "C to 2 Rh"}, "top": {"eV_against_the_top_on_the_structures_mesh": 0.0, "parting_O2–H3_Å": 1.27, "bonded": "C to 2 Rh; H to 1 Rh"}, "after": {"eV_against_the_top_on_the_structures_mesh": -2.03, "parting_O2–H3_Å": 3.48, "bonded": "C to 2 Rh; H to 1 Al and 2 Rh"}}, "at_the_top": {"bonds_to_the_slab_Å": {"C1–Rh(s)": [1.91, 2.07], "H3–Rh(s)": [1.93]}, "own_bonds_Å": {"C1–O2": 1.26}, "bader_charge_e": -0.32, "bader_charges_e": {"C1": 0.4, "O2": -1.04, "H3": 0.33}, "work_function_eV": {"clean": 5.05, "with_it": 5.08}, "d_band_centre_of_the_bonded_atoms_when_clean_eV": -1.61, "largest_move_of_a_slab_atom_Å": 0.18, "wavenumbers_cm-1": "1632i 86 211 228 374 414 640 1252 1556", "structure_Å": "C1 0.00 0.00 1.34; O2 -0.30 -0.43 2.48; H3 -0.96 -1.37 1.92; Rh(s) -0.91 -1.29 -0.01; Rh(s) 0.75 1.06 -0.06"}}, "run_times": ["a search for a fragment's poses with the learned potential PET-MAD (67 atoms): 137 s on 16 vCPUs (AMD EPYC).", "a search for a step's saddles with the learned potential PET-MAD (67 atoms): 497 s on 16 vCPUs (Intel Xeon).", "rev-vdW-DF2 search for a saddle and its ends in our DFT code, with the learned potential PET-MAD choosing the steps, 2 runs (67 atoms): 380 to 544 s each on 16 vCPUs (AMD EPYC, Intel Xeon).", "rev-vdW-DF2 relaxation of a slab in our DFT code (64 atoms): 21 s on 16 vCPUs (AMD EPYC).", "rev-vdW-DF2 single point on a slab in our DFT code, with a search for lower electronic states, 3 runs (64 to 67 atoms): 12 to 139 s each on 16 vCPUs (AMD EPYC).", "r²SCAN+rVV10 single point on a slab in our DFT code, with a search for lower electronic states, 2 runs (64 to 67 atoms): 55 to 235 s each on 16 vCPUs (AMD EPYC, Intel Xeon).", "optB88-vdW single point on a slab in our DFT code, with a search for lower electronic states, 2 runs (64 to 67 atoms): 19 to 37 s each on 16 vCPUs (AMD EPYC).", "RPBE single point on a slab in our DFT code, with a search for lower electronic states, 2 runs (64 to 67 atoms): 16 to 20 s each on 16 vCPUs (AMD EPYC).", "searches for saddles and their ends with a learned potential, and not DFT (67 atoms): 24 s on one shared H100.", "rev-vdW-DF2 force constants of an adsorbate by finite differences in our DFT code (67 atoms): 135 s on 16 vCPUs (AMD EPYC)."]}